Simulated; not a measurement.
{"formula": "Ca5Au4Ga", "space_group": "P4/mmm", "property": "Mössbauer parameters", "of": {"nucleus": "197Au"}, "method": {"name": "r²SCAN", "program": "dft", "known_error": "Those of linear gold(I) were 11 to 38% too small, and those of square-planar gold(III) up to 1.9 mm/s off, most of all where the measured one is near zero."}, "notes": ["Spin–orbit coupling is left out, which can move the gradients at and beside Au. In our tests it moved some heavy elements' by next to nothing, and Bi's in Bi₂Se₃ by over half.", "The line was fitted to shifts from −1.47 to +2.45 mm/s, so one outside that range may be further off."], "caution": "Some of these results are doubtful; see the notes after them.", "structure": {"cell": {"a": 3.592, "c": 18.34}, "sites": [["Ca", "1a", 0, 0, 0], ["Ca", "2g", 0, 0, 0.198], ["Ca", "2g", 0, 0, 0.3961], ["Au", "2h", 0.5, 0.5, 0.0985], ["Au", "2h", 0.5, 0.5, 0.2982], ["Ga", "1d", 0.5, 0.5, 0.5]], "relaxed_in": "r²SCAN", "starting_structure": "a calculated one from the Alexandria database"}, "values": {"sites": {"Au1": {"isomer_shift_mm_per_s": null, "quadrupole_splitting_mm_per_s": 0.31, "Vzz_1e21_V_per_m2": 2.93, "asymmetry": 0, "Vzz_axis": "along c"}, "Au2": {"isomer_shift_mm_per_s": null, "quadrupole_splitting_mm_per_s": -0.59, "Vzz_1e21_V_per_m2": -5.57, "asymmetry": 0, "Vzz_axis": "along c"}}}, "ground_state": {"method": "r²SCAN", "program": "dft", "energy_above_hull_meV_per_atom": 42, "magnetic_order": "none"}, "notes_on_the_results": {"notes": ["The parameters are for atoms at rest. Velocities are for the γ ray of 77.3 keV. The splitting has the sign of eQVzz, for the ground level's tabulated quadrupole moment Q of +547 mb (Stone, IAEA, INDC(NDS)-0833, 2021). A site's number counts its element's sites in the structure's order.", "At Au1 the isomer shift comes out as +6.57 mm/s.", "At Au1, a coarser mesh of k-points changes the quadrupole splitting by 0.03 mm/s.", "At Au2 the isomer shift comes out as +6.48 mm/s.", "By Löwdin's projections in the DFT code, Au1's d orbitals hold 9.71 electrons, and dxy + dx²−y² − (dxz + dyz)/2 − dz² is 0.00, with z along the axis of Vzz; Au2's d orbitals hold 9.70 electrons, and dxy + dx²−y² − (dxz + dyz)/2 − dz² is 0.00, with z along the axis of Vzz. These counts move charge from anions to cations, so they compare only between sites with like neighbours, and to about 0.03 electron. A positive imbalance makes Vzz more positive, but uneven p orbitals, which aren't counted, often outweigh it.", "The isomer shift is against a source in Pt, from the density at the nucleus by a straight line that is fitted to the measured shifts of 12 sites. It misses those by nearly a fifth of their range, so the shift isn't given as a value."]}, "run_times": {"this_property": ["r²SCAN single point with electric field gradients (10 atoms, 1,734 k-points): 74 s on 4 vCPUs (Intel Xeon).", "r²SCAN single point with electric field gradients on a coarser k-mesh as a check (10 atoms, 784 k-points): 62 s on 4 vCPUs (Intel Xeon).", "r²SCAN single point (10 atoms, 392 k-points): 32 s on 4 vCPUs (AMD EPYC).", "Together these used 11 vCPU-minutes."]}}